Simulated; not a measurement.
{"formula": "GdNi4As2", "space_group": "P4_2/mnm", "property": "electric field gradients and quadrupole couplings", "method": {"name": "r²SCAN", "program": "our DFT code", "known_error": "In our tests on 74 crystals, none a known magnet or with a U, 83 quadrupole couplings lay typically 10% from the measured ones, but small ones can be far off, and in four salts with nearly degenerate d orbitals Fe's Mössbauer splittings were mostly 1.6 to 3 times too large."}, "notes": ["The gradients are for atoms at rest. Vzz is the tensor's principal value of largest size. A coupling is the size of eQVzz/h, for the isotope's tabulated quadrupole moment Q (Stone, IAEA, INDC(NDS)-0833, 2021).", "Spin–orbit coupling is left out, which can move the gradients at and beside Gd. In our tests it moved some heavy elements' by next to nothing, and Bi's in Bi₂Se₃ by over half.", "The gradient at Ni is less sure than the known error says. In our repeats of gradients over 0.3 × 10²¹ V/m² that passed our other checks, our DFT code's and VASP's sizes differed by over a quarter at 17 of 48 sites of Ni and 12 of 44 of Ir, against 4% of all others.", "The gradient at Gd is less sure than the known error says: in our tests on three metals, Gd's was 0.4 to 1.6 times the measured one.", "The gradients are those of the magnetic state, whose order, uneven filling of the orbitals or slight distortion can give a site a gradient or an asymmetry that the structure's symmetry forbids. Where it makes a site's atoms differ, the largest is given. An NQR line leaves out the hyperfine field of that order, which would split it.", "The remaining notes are on the crystal's structure and ground state.", "A non-collinear magnetic order, of which none was calculated, may be lower.", "r²SCAN can choose the wrong magnetic order in a metal."], "caution": "Some of these results are doubtful; see the notes after them.", "values": {"sites": {"Gd": {"Vzz_1e21_V_per_m2": -5.3, "asymmetry": 0.42, "isotope": "155Gd", "quadrupole_coupling_size_MHz": 163, "highest_NQR_line_MHz": 83.8}, "Ni": {"Vzz_1e21_V_per_m2": -1.8, "asymmetry": 0.09, "isotope": "61Ni", "quadrupole_coupling_size_MHz": 7.07, "highest_NQR_line_MHz": 3.54}, "As": {"Vzz_1e21_V_per_m2": 7.41, "asymmetry": 0.82, "Vzz_axis": "at right angles to c", "isotope": "75As", "quadrupole_coupling_size_MHz": 55.7, "highest_NQR_line_MHz": 30.8}}}, "structure": {"cell": {"a": 7.253, "c": 3.731}, "sites": [["Gd", "2a", 0, 0, 0], ["Ni", "8i", 0.153, 0.5872, 0], ["As", "4f", 0.2812, 0.2812, 0]], "relaxed_in": "r²SCAN", "starting_structure": "a calculated one from the Open Quantum Materials Database"}, "ground_state": {"method": "r²SCAN", "program": "our DFT code", "energy_above_hull_meV_per_atom": 15, "magnetic_order": "antiferromagnetic"}, "notes_on_the_results": {"notes": ["By Löwdin's projections, As's p orbital along the axis of Vzz holds 1.26 electrons, and the two across it 1.32 each on average. These counts move charge from anions to cations, so they compare only between sites with like neighbours, and to about 0.03 electron. In our tests an imbalance of under 0.2 electron followed the gradient poorly.", "At Gd and Ni, a coarser mesh of k-points may change the gradient by up to a quarter, or by 0.04 × 10²¹ V/m² where it is small.", "Where the asymmetry is near 1, Vzz's sign and axis say little."]}, "run_times": {"this_property": ["Our DFT code, r²SCAN single point with electric field gradients, 2 runs (14 atoms, spin-polarised): 81 s (448 k-points) and 2.4 min (980 k-points) on 16 vCPUs (AMD EPYC).", "Our DFT code, r²SCAN single point (14 atoms, 512 k-points, spin-polarised): 86 s on 16 vCPUs (AMD EPYC).", "Together these used 83 vCPU-minutes."]}}